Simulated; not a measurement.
{"formula": "SrTe2F10", "space_group": "C2/c", "property": "point defect", "of": {"defect": "Sr vacancy"}, "method": {"name": "r²SCAN+rVV10 supercell at one k-point, searched from several starting structures in PBEsol, corrected for its size, and set against HSE06's band edges", "program": "VASP 6.6.1, with our DFT code for the band edges and the permittivity, and pydefect 0.10.1 for the correction"}, "notes": ["Charges from +2 to −2 were calculated, in a supercell of 78 atoms whose images lie 9.8 Å apart. There, at one mean-value k-point, away from Γ, VASP relaxed 47 defect structures with PBEsol, and then, with r²SCAN+rVV10, the best at each charge that the defect held. A relaxation stops, often at its first step in the second functional, once it is predicted to gain under 4 meV more in the first or 8 meV in the second, and that gain is counted. One that runs out of steps may have up to 50 meV left. The size correction (after Kumagai and Oba) uses a static permittivity of 7.6 to 13.2 by axis.", "The remaining notes are on the crystal's structure and ground state.", "The gap of a halide in r²SCAN+rVV10 is typically 25 to 35% too narrow, by our tests."], "caution": "Some of these results are doubtful; see the notes after them.", "values": {"stable_charges": null, "transition_levels": null, "formation_energy_with_fermi_level_at_valence_band_top_eV": null, "formation_energy_with_fermi_level_in_mid_gap_eV": null}, "structure": {"cell": {"a": 16.938, "b": 4.642, "c": 9.758, "beta": 110.91}, "sites": [["Sr", "4e", 0, 0.0509, 0.25], ["Te", "8f", 0.1578, 0.4648, 0.5598], ["F", "8f", 0.0587, 0.251, 0.5502], ["F", "8f", 0.0692, 0.4181, 0.8636], ["F", "8f", 0.1055, 0.2657, 0.1567], ["F", "8f", 0.1653, 0.1006, 0.4532], ["F", "8f", 0.2019, 0.2629, 0.7459]], "relaxed_in": "r²SCAN+rVV10", "starting_structure": "a calculated one from the Open Quantum Materials Database"}, "ground_state": {"method": "r²SCAN+rVV10", "program": "our DFT code", "energy_above_hull_meV_per_atom": 0, "magnetic_order": "none"}, "notes_on_the_results": {"notes": ["The band edges are HSE06's, by our DFT code, 6.6 eV apart. Aligned by the mean electrostatic potential, HSE06's valence-band top lies 0.64 eV below r²SCAN+rVV10's, and its conduction-band bottom 0.41 eV above r²SCAN+rVV10's, whose gap is 5.51 eV with the supercell's settings. These values leave out spin–orbit coupling, which narrows the ground state's gap by 0.10 eV. Unless it is said below, a deep level stays put while those edges move, so its depth changes by that edge's shift.", "The defect's levels aren't settled, since at a charge of +2, +1 and 0 the whole cell rearranged. Started from the same rearrangement, the perfect supercell gains nothing that matters in PBEsol, so the rearrangement is the defect's own, and reaches too far for this cell.", "The study goes on without counting those runs of the defect, so none of the numbers below is settled. That leaves no calculated state at a charge of +2, though one there may be stable. It may lie far lower, so any formation energy below may be far too high, and any charge beyond those that were calculated is a guess. As the Fermi level rises through the gap, the defect's charge goes from 0 to −1, then −2. (0/−1) isn't settled: at a charge of 0, a state that holds its hole may be missing. (−1/−2) lies 2.17 eV above the valence-band top and 4.39 eV below the conduction-band bottom: its hole traps itself on and around one Te (one with 5 F neighbours). That comes from the closed shell's own orbital, counted from the band edge, which avoids the self-interaction that spreads such a carrier. This level moves with that edge, so HSE06's shift is no part of its depth. In our tests a carrier that spreads this far over its neighbours came out 0.2 to 0.3 eV too deep in a cell of the usual size. It isn't known whether the defect can turn positive.", "At a charge of −2, its 12 nearest F (at first 2.49 to 2.89 Å away) move by up to 0.3 Å outwards. At a charge of −1 the defect has the trapped hole. 35% of its orbital is on one Te, with 56% in all on five F nearby. The Te's 5 bonds to F, of 1.89 to 2.01 Å, shorten by between 0.03 and 0.08 Å. Another bond of 1.96 Å, between one F and one Te, lengthens by 0.25 Å.", "Formation energy, not settled: −0.39 eV with the Fermi level in mid-gap (3.74 eV or less at the valence-band top and −6.95 eV at the conduction-band bottom), under the conditions of growth that favour the defect most, with a chemical potential, counted from the element at 0 K, of −9.12 eV for Sr, in equilibrium with solid TeF₄ from the Materials Project and solid TeF₆ from the Materials Project. Under the conditions that favour it least, it costs 2.07 eV more. Where the energy is below zero, the defect would form until it had moved the Fermi level.", "At a charge of −1 the defect can capture an electron from the conduction-band bottom, which frees 4.39 eV. Its luminescence isn't settled, since its levels aren't, so these numbers are only for information. The atoms then move, by 5.5 amu^½ Å in mass-weighted distance, and give 1.72 eV to phonons, so the emission peaks at 2.67 eV. Of that relaxation, 0.42 eV is the correction for the cell's size, mostly for the ions' polarisation beyond it. The motion and its forces are only those within the cell. By the forces that set off that motion, the phonons' mean energy is 58 meV, and so the Huang–Rhys factor is 29. That makes the band 0.75 eV wide at half its height in the cold, and 0.83 eV at 300 K. The two states' parabolas cross 1.0 eV up, which is the classical barrier to capture without light. Any error in HSE06's gap passes into these energies.", "At a charge of +2, +1 and 0 at least one starting structure didn't settle, or rearranged the whole cell, and is left out. At a charge of 0 or above, the vacancy's holes can bond the anions around it in many ways. So further starting structures brought those anions together, or moved one towards the empty site. The most promising new structures, if any, were also relaxed in r²SCAN+rVV10, and count where it finds them clearly lower. A still lower one isn't ruled out.", "These further numbers aren't settled. States at a charge of +2, +1 and 0 aren't counted, since the whole cell rearranged. If they are counted, then by r²SCAN+rVV10's own states, at +2, +1, 0, −1 and −2, without the trapped one, (+2/0) lies 1.51 eV above the valence-band top, (0/−2) lies 2.11 eV above the valence-band top, the metastable (0/−1) lies 2.72 eV above the valence-band top and the uncounted state at a charge of +1 misses being stable by 0.80 eV."], "on_the_method": {"known_error": "This sort of defect wasn't checked systematically, but donors' levels deeper than 0.1 eV were 0.4 eV from measured ones on average, and anion vacancies' 0.6 eV; formation energies were 0.5 eV off for Schottky and Frenkel pairs, nearly all in halides, and a like calculation of neutral oxygen vacancies was 0.8 eV off."}}, "run_times": {"this_property": ["Our DFT code, r²SCAN single point (26 atoms, 36 k-points): 19 s on 4 vCPUs (AMD EPYC).", "Our DFT code, r²SCAN single point (26 atoms, 108 k-points): 11 s on 16 vCPUs (AMD EPYC).", "Our DFT code, r²SCAN single point with band energies, 3 runs (26 atoms, 36 k-points): from 8 s (bands at 15 k-points) to 17 s (bands at 33 k-points) on 16 vCPUs (AMD EPYC), summing to 38 s.", "Our DFT code, HSE06 single point with band energies (26 atoms, 16 k-points, bands at 4 k-points): 89 s on 16 vCPUs (AMD EPYC).", "Our DFT code, r²SCAN single point with band energies (26 atoms, 60 k-points, bands at 4 k-points): 8 s on 16 vCPUs (AMD EPYC).", "Our DFT code, r²SCAN DFPT Γ-point phonons, permittivity and Born charges with their ground state (26 atoms, 36 k-points, further k-points of its own for the field's response): 61 s on 16 vCPUs (AMD EPYC).", "pydefect, finite-size charge corrections, 35 runs: 2 to 4 s each on 4 vCPUs, summing to 83 s.", "Its runs, timed or not, include those on the perfect crystal, and any on an element, but not those behind its hull of competing phases."]}}